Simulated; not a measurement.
{"formula": "CdSiP2", "space_group": "I-42d", "property": "relaxed structure and ground state", "method": {"name": "PBE", "program": "dft", "in_general": "The crystal is relaxed with density functional theory in a plane-wave PAW code, using PBE, a GGA functional, with spin. DFT starts from a learned potential's guess (PET-MAD or PET-OMat) where that lies near the starting structure, and from the starting structure too where the guess goes far. A few collinear magnetic orders are tried wherever a moment survives, and the relaxation keeps the starting symmetry unless such an order lowers it. All this is at 0 K, for perfectly ordered crystals, without zero-point energy, spin–orbit coupling, a Hubbard U or long-range dispersion forces."}, "values": {"volume_Å3_per_atom": 21.67, "density_g_per_cm3": 3.88, "formation_energy_eV_per_atom": -0.228, "band_gap_eV": 1.42, "least_direct_gap_eV": 1.42, "magnetic_order": "none"}, "structure": {"cell": {"a": 5.725, "c": 10.578}, "sites": [["Cd", "4a", 0, 0, 0], ["Si", "4b", 0, 0, 0.5], ["P", "8d", 0.2956, 0.25, 0.125]], "relaxed_in": "PBE", "starting_structure": "a calculated one from the Open Quantum Materials Database", "before_relaxation": {"space_group": "I-42d", "cell": {"a": 5.714, "c": 10.494}, "sites": [["Cd", "4a", 0, 0, 0], ["Si", "4b", 0, 0, 0.5], ["P", "8d", 0.296, 0.25, 0.125]]}}, "notes_on_the_results": {"notes": ["Relaxed CdSiP₂: space group I-42d, 8 atoms in the primitive cell, 21.67 Å³ per atom, 3.88 g/cm³", "Neighbours: Cd has 4 P at 2.58 Å [CdP₄ tetrahedron, angles 105 to 118°]. Si has 4 P at 2.27 Å [SiP₄ tetrahedron]. P has 2 Si at 2.27 Å (118° apart) and 2 Cd at 2.58 Å. The shortest Cd–Cd distance is 3.90 Å, Cd–Si 3.90 Å and Si–Si 3.90 Å.", "Formation energy: −0.228 eV per atom, from hcp Cd (space group P6_3/mmc), Si (space group Fd-3m) and black P (space group Cmce; measured enthalpies start from red P or else from white P, which lies higher).", "Magnetism: no moments survive from a start with parallel spins.", "Band gap (PBE): 1.42 eV, direct, at Γ."]}, "run_times": {"this_calculation": ["PBE single point, 2 runs (8 atoms): 3 s (245 k-points) and 8 s (75 k-points, spin-polarised) on 4 vCPUs.", "PBE relaxation (8 atoms, 75 k-points, 5 steps): 13 s on 4 vCPUs (Intel Xeon).", "PBE single point with band energies, 2 runs (8 atoms, 75 k-points): 5 s (bands at 38 k-points) and 5 s (bands at 11 k-points) on 4 vCPUs.", "Together these used 2.3 vCPU-minutes."]}}